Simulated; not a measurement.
{"formula": "Ca4PtAu3", "space_group": "Pmm2", "property": "plasma frequency and Fermi velocity", "method": {"name": "r²SCAN", "program": "The DFT code and BoltzTraP2 26.3.1", "known_error": "In our tests on 28 metals, its plasma frequencies missed the measured ones by 13% in the median and were mostly too high, most of all in the magnets Fe and FeSn, at 1.7 and 2.6 times the measured."}, "notes": ["BoltzTraP2 interpolated the bands from 1242 irreducible k-points. The sums over the Fermi surface are at 300 K, without spin–orbit coupling. The plasma frequency is Drude's, unscreened. All electrons are taken to have one mean free path λ, which isn't calculated. Correlations that make electrons heavier are left out."], "values": {"plasma_frequency_eV": 4.24, "rms_fermi_velocity_1e5_m_per_s": 6.48, "resistivity_times_mean_free_path_1e-16_ohm_m2": 19.2, "lowest_plasma_frequency_eV": 3.49, "highest_plasma_frequency_eV": 5.25, "resistivity_times_mean_free_path_along_best_axis_1e-16_ohm_m2": 13.1, "resistivity_times_mean_free_path_along_worst_axis_1e-16_ohm_m2": 27.8}, "structure": {"cell": {"a": 4, "b": 4.527, "c": 10.865}, "sites": [["Ca", "1a", 0, 0, 0], ["Ca", "1b", 0, 0.5, 0.2936], ["Ca", "1c", 0.5, 0, 0.5197], ["Ca", "1d", 0.5, 0.5, 0.7883], ["Pt", "1a", 0, 0, 0.7292], ["Au", "1b", 0, 0.5, 0.5724], ["Au", "1c", 0.5, 0, 0.2312], ["Au", "1d", 0.5, 0.5, 0.0711]], "relaxed_in": "r²SCAN", "starting_structure": "a calculated one from the Alexandria database"}, "ground_state": {"method": "r²SCAN", "program": "dft", "energy_above_hull_meV_per_atom": 4, "magnetic_order": "none"}, "notes_on_the_results": {"notes": ["The plasma frequency is 5.25 eV along b, 3.77 along a and 3.49 along c, with a root mean square of 4.24. On their own k-mesh, these sums have 0.40 states per eV and atom at the Fermi level.", "The resistivity times λ is 13.1 × 10⁻¹⁶ Ω m² along b, 22.7 along a and 27.8 along c, with a harmonic mean of 19.2."]}, "run_times": {"this_property": ["r²SCAN single point with band energies (8 atoms, 240 k-points, bands at 72 k-points): 42 s on 4 vCPUs (AMD EPYC).", "r²SCAN single point with band energies, 6 runs (8 atoms, 240 k-points): from 11 s (bands at 195 k-points) to 39 s (bands at 1,242 k-points) on 16 vCPUs (AMD EPYC), summing to 2.6 min.", "BoltzTraP2, band interpolation and Boltzmann transport, 4 runs (8 atoms, 5 bands): from 6 s (72 irreducible k-points) to 10 s (1,242 irreducible k-points) on 4 vCPUs (AMD EPYC), summing to 28 s.", "Together these used 46 vCPU-minutes."]}}